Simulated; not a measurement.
{"material": "amorphous SiO₂/largely crystalline HfO₂ with an oxide layer of 50% Sn and 50% W, at 10.9×10¹⁴ cations/cm²", "family": "thinner and thicker dipole layers between amorphous silica and largely crystalline hafnia", "design": {"dopant": "W", "codopant": "Sn", "share": 50, "cations": 12}, "added_cations_1e14_per_cm2": {"Sn": 5.44, "W": 5.44}, "method": "Learned potentials made this structure. NEP89 quenched the two films, and PET-MAD relaxed them, and then, with every mass set to 25 u, melted the middle of the stack at 5000 K, held it at 3200 K for 4.5 ps, cooled it to 1400 K in 9 ps and then to 100 K, and relaxed it. r²SCAN at 500 eV (PAW, Γ point, dipole correction) then relaxed it for up to 12 steps, towards 0.12 eV/Å. Atoms tagged 0 stayed where the potentials put them, and those tagged 2 moved as one body. The undoped stacks' and crystalline oxides' values were calculated beforehand in the DFT code, with the same PAW files. A threshold shift is the vacuum step of a blank, which is the same stack with a layer of HfO₂, less this stack's. The blank's layer has as many cations as this one. What HSE06 adds to the blank is taken from a blank with eight. No cell was tested for whether bonds still join the silica to the hafnia.", "check_against_measurements": "At this dose the method failed its check. With La, Al and Y, mean shifts from the blank were 0.37 V off, where predicting no shift gives 0.29, though the three came out in the measured order. From the stack with no layer, which wasn't the check's zero, they were 0.20 V off. The measured values were interpolated or scaled from other doses, and the other elements and quantities are unchecked at this one. No measured shift was compared for Sn. No measured shift was compared for W.", "limits": "There is no silicon channel, gate metal or fixed charge, and the layer was put at the interface by hand. The potentials have no explicit long-range electrostatics. PET-MAD's energies favour large dipoles more than r²SCAN's do, so it probably exaggerates differences between layers. The slab's free faces can set its gap. The melt's height is fixed by an assumed volume for each oxide, which the added thickness mostly repeats.", "note": "This is one small glass. Its step scatters from glass to glass by 0.6 to 1.2 V, depending on the layer, so only the mean of many is a prediction. A state's shares are as the DFT code divides it among the atoms, and another division would give other shares.", "zero_of_the_shifts": "The blank only adds HfO₂ to HfO₂, which should shift nothing, yet its vacuum step lies 0.41 ± 0.05 V from that of the stack with no layer, for an unknown cause. So the zero of these shifts is unsure by about that much, and those from the blank were mostly more negative than the measured ones.", "threshold_shift_of_all_cells_V": {"mean": -0.424, "standard_error": 0.084, "cells": 115, "mean_from_the_stack_with_no_layer": -0.031}, "r2SCAN": {"vacuum_step_hafnia_less_silica_eV": -1.813, "slab_gap_eV": 3.083, "highest_filled_state_shares": {"O": 0.96, "Si": 0.03, "Hf": 0.0, "W": 0.0, "Sn": 0.01}, "lowest_empty_state_shares": {"O": 0.41, "Si": 0.0, "Hf": 0.03, "W": 0.46, "Sn": 0.1}, "threshold_shift_V": 0.344, "largest_force_left_eV_per_angstrom": 0.115, "dopants": {"Sn": {"effective_coordination_number": 4.77, "oxygen_bond_angstrom": 1.997, "share_of_its_oxygens_on_Si": 0.39, "share_of_its_oxygens_on_Hf": 0.21}, "W": {"effective_coordination_number": 4.65, "oxygen_bond_angstrom": 1.849, "share_of_its_oxygens_on_Si": 0.04, "share_of_its_oxygens_on_Hf": 0.57}}, "Si_O_Si_bridges": 42, "oxygens_on_one_Si": 12, "O_O_bonds": 0}, "structure_from_the_learned_potentials": {"cell_angstrom": [10.5, 10.5, 32.0], "elements": "O O Si O O O O O O O Si O O O Si Si O O Si Si O O Si Si O O Si O Si Si O Si Si Si Si Si O Si Si O Si O Si O O O O O Si O O O O O O Si O O O O O O O Si O O Si O O O O O O Hf Hf Hf O O O Hf O O O O O Hf O O O Hf Hf Hf O O O Hf O O O O O Hf O O O O O O O Hf O O O O Hf O Hf O O Hf Hf O O O Hf O O O O O Hf O Hf Hf Hf Hf O Hf O O O Hf O Hf O O O W O Sn O O O O O O W O O O O O O W Sn O O O O O W W O Sn O O Sn O O O O Sn O Sn O W", "tags": "101000101101001011110110100000111000111111111010111100001000001000010111221122212111221111121222212112122121221211111212211122222221111211122221111111111111111111111111111111111111111111", "positions_angstrom": [[8.303, 8.71, 10.045], [10.096, 2.97, 6.157], [2.48, 9.24, 10.584], [10.276, 7.886, 8.28], [8.275, 9.634, 7.637], [0.673, 5.413, 7.399], [8.244, 4.274, 10.556], [6.567, 9.819, 5.492], [1.395, 6.382, 9.843], [0.226, 3.72, 10.999], [7.968, 6.648, 6.506], [6.023, 5.716, 18.498], [10.433, 0.871, 7.702], [6.603, 4.826, 8.498], [7.72, 8.84, 11.528], [10.237, 1.318, 6.147], [5.106, 1.231, 12.853], [8.329, 2.12, 12.788], [8.898, 0.991, 11.785], [2.566, 5.657, 10.749], [8.426, 7.992, 5.65], [3.306, 2.279, 11.25], [1.397, 5.346, 16.291], [3.906, 7.888, 8.056], [3.86, 6.607, 11.171], [9.047, 0.356, 5.523], [1.273, 0.52, 8.533], [5.052, 3.951, 6.677], [8.095, 9.594, 6.024], [8.754, 8.41, 8.589], [5.907, 3.386, 10.842], [5.388, 6.8, 11.772], [3.102, 2.768, 9.736], [2.573, 0.771, 5.993], [4.541, 2.48, 7.127], [5.128, 10.182, 6.157], [3.375, 10.2, 11.516], [0.505, 4.45, 12.431], [0.085, 9.096, 12.499], [6.659, 2.944, 18.116], [6.733, 4.587, 10.106], [6.244, 8.234, 11.774], [3.578, 1.098, 12.322], [3.01, 4.388, 9.823], [1.939, 5.188, 12.164], [2.347, 10.496, 7.428], [7.647, 10.439, 11.748], [4.578, 6.407, 7.907], [9.459, 3.317, 10.115], [9.838, 5.533, 12.731], [6.351, 5.979, 10.788], [9.153, 1.725, 10.35], [7.896, 7.128, 8.075], [5.435, 1.147, 6.839], [3.135, 2.264, 6.331], [9.962, 4.317, 7.119], [0.292, 8.646, 14.033], [4.354, 2.448, 8.734], [2.32, 7.533, 7.817], [6.473, 6.124, 6.149], [8.878, 5.3, 6.396], [1.109, 0.936, 5.312], [3.641, 8.622, 9.548], [0.96, 6.769, 8.293], [9.624, 3.639, 8.566], [4.681, 8.892, 7.042], [5.628, 5.337, 7.3], [1.809, 1.97, 9.122], [3.78, 10.468, 5.233], [10.238, 0.164, 12.214], [0.533, 3.334, 13.57], [1.294, 9.956, 9.702], [5.739, 5.7, 24.756], [6.994, 2.198, 26.338], [2.855, 3.683, 20.736], [6.019, 2.038, 22.488], [8.462, 5.702, 24.943], [5.74, 2.199, 24.755], [5.702, 0.449, 26.712], [6.114, 9.035, 22.693], [5.7, 7.455, 26.712], [1.727, 1.939, 20.914], [4.302, 2.408, 21.466], [1.31, 0.967, 18.646], [0.447, 3.951, 26.704], [9.579, 7.45, 25.231], [7.004, 7.136, 22.968], [9.669, 7.624, 22.964], [10.023, 3.979, 23.187], [1.065, 9.323, 19.097], [0.083, 2.35, 19.437], [6.996, 9.197, 26.338], [0.055, 0.997, 15.366], [3.215, 2.201, 24.952], [5.743, 9.195, 24.754], [9.577, 3.95, 25.23], [0.448, 0.45, 26.705], [6.629, 9.572, 18.823], [8.464, 9.199, 24.944], [4.602, 4.287, 23.2], [10.333, 9.688, 20.784], [4.326, 7.453, 25.242], [4.031, 0.465, 19.752], [8.144, 7.448, 26.761], [2.889, 3.95, 26.764], [4.517, 7.497, 23.139], [5.701, 3.953, 26.713], [1.799, 7.437, 22.77], [8.142, 3.95, 26.756], [1.739, 9.199, 26.337], [2.47, 5.619, 21.15], [0.447, 7.45, 26.705], [7.158, 0.369, 22.822], [2.341, 9.225, 21.007], [0.961, 5.486, 22.722], [1.242, 7.413, 19.195], [3.281, 0.548, 21.595], [0.49, 5.694, 24.748], [6.418, 3.722, 14.181], [1.74, 5.698, 26.336], [6.996, 5.7, 26.337], [4.658, 0.339, 23.049], [8.929, 0.909, 19.099], [0.156, 5.539, 17.292], [9.578, 0.451, 25.232], [3.212, 9.203, 24.952], [2.888, 0.451, 26.767], [3.213, 5.702, 24.95], [0.487, 2.198, 24.75], [8.143, 0.449, 26.759], [4.328, 0.451, 25.243], [2.858, 9.674, 18.063], [0.516, 2.211, 22.698], [0.757, 9.22, 22.599], [8.598, 0.351, 21.278], [4.329, 3.953, 25.24], [1.961, 3.713, 22.621], [4.735, 9.195, 18.991], [6.963, 3.846, 22.651], [0.489, 9.196, 24.75], [8.46, 2.199, 24.943], [1.741, 2.2, 26.336], [2.887, 7.45, 26.765], [3.43, 7.369, 21.429], [9.629, 2.165, 21.209], [7.512, 5.695, 21.199], [4.044, 7.213, 19.233], [6.002, 5.425, 22.681], [8.022, 6.947, 14.717], [6.432, 2.619, 12.594], [5.03, 5.789, 21.231], [8.962, 7.288, 19.661], [4.869, 8.141, 17.009], [5.034, 0.84, 17.552], [2.549, 1.187, 13.546], [5.242, 5.666, 16.074], [8.572, 7.106, 21.426], [6.857, 1.435, 20.617], [10.016, 2.497, 17.469], [1.046, 4.102, 19.615], [1.807, 0.433, 22.978], [1.023, 6.143, 14.962], [2.761, 6.081, 17.027], [7.367, 4.561, 18.064], [0.042, 5.86, 19.216], [10.192, 5.917, 21.236], [7.815, 4.86, 16.413], [8.84, 4.526, 19.08], [1.384, 8.552, 11.649], [10.268, 9.634, 17.52], [4.466, 6.516, 17.48], [9.703, 0.774, 16.932], [3.324, 2.818, 18.767], [6.631, 5.585, 14.608], [4.951, 8.891, 21.048], [9.782, 0.367, 23.056], [6.914, 0.981, 18.549], [5.359, 6.308, 13.293], [9.079, 8.293, 12.321], [7.951, 0.728, 16.651], [2.694, 1.408, 16.312], [9.894, 6.883, 14.148], [7.795, 8.867, 21.385], [1.576, 2.287, 14.823], [1.886, 3.842, 16.027], [3.274, 1.182, 17.971]]}, "structure_after_r2SCAN": {"cell_angstrom": [10.5, 10.5, 32.0], "elements": "O O Si O O O O O O O Si O O O Si Si O O Si Si O O Si Si O O Si O Si Si O Si Si Si Si Si O Si Si O Si O Si O O O O O Si O O O O O O Si O O O O O O O Si O O Si O O O O O O Hf Hf Hf O O O Hf O O O O O Hf O O O Hf Hf Hf O O O Hf O O O O O Hf O O O O O O O Hf O O O O Hf O Hf O O Hf Hf O O O Hf O O O O O Hf O Hf Hf Hf Hf O Hf O O O Hf O Hf O O O W O Sn O O O O O O W O O O O O O W Sn O O O O O W W O Sn O O Sn O O O O Sn O Sn O W", "tags": "101000101101001011110110100000111000111111111010111100001000001000010111221122212111221111121222212112122121221211111212211122222221111211122221111111111111111111111111111111111111111111", "positions_angstrom": [[8.322, 8.71, 10.052], [10.096, 2.97, 6.157], [2.454, 9.227, 10.587], [10.276, 7.886, 8.28], [8.275, 9.634, 7.637], [0.673, 5.413, 7.399], [8.246, 4.243, 10.558], [6.567, 9.819, 5.492], [1.408, 6.376, 9.844], [0.228, 3.698, 11.011], [7.968, 6.648, 6.506], [6.02, 5.558, 18.541], [10.433, 0.871, 7.702], [6.603, 4.826, 8.498], [7.718, 8.834, 11.526], [10.237, 1.318, 6.147], [5.125, 1.186, 12.823], [8.331, 2.121, 12.782], [8.907, 0.978, 11.795], [2.572, 5.644, 10.755], [8.426, 7.992, 5.65], [3.302, 2.26, 11.268], [1.383, 5.244, 16.398], [3.906, 7.888, 8.056], [3.877, 6.575, 11.19], [9.047, 0.356, 5.523], [1.273, 0.52, 8.533], [5.052, 3.951, 6.677], [8.095, 9.594, 6.024], [8.754, 8.41, 8.589], [5.894, 3.394, 10.842], [5.408, 6.785, 11.778], [3.108, 2.752, 9.748], [2.573, 0.771, 5.993], [4.541, 2.48, 7.127], [5.128, 10.182, 6.157], [3.333, 10.181, 11.541], [0.538, 4.394, 12.449], [0.062, 9.056, 12.513], [6.644, 2.776, 18.248], [6.739, 4.58, 10.102], [6.239, 8.232, 11.762], [3.581, 1.075, 12.336], [3.008, 4.37, 9.838], [1.949, 5.17, 12.174], [2.347, 10.496, 7.428], [7.654, 10.433, 11.747], [4.578, 6.407, 7.907], [9.468, 3.297, 10.114], [9.871, 5.472, 12.789], [6.379, 5.974, 10.793], [9.184, 1.702, 10.357], [7.896, 7.128, 8.075], [5.435, 1.147, 6.839], [3.135, 2.264, 6.331], [9.962, 4.317, 7.119], [0.293, 8.583, 14.042], [4.354, 2.448, 8.734], [2.32, 7.533, 7.817], [6.473, 6.124, 6.149], [8.878, 5.3, 6.396], [1.109, 0.936, 5.312], [3.627, 8.608, 9.561], [0.96, 6.769, 8.293], [9.624, 3.639, 8.566], [4.681, 8.892, 7.042], [5.628, 5.337, 7.3], [1.812, 1.959, 9.136], [3.78, 10.468, 5.233], [10.228, 0.136, 12.265], [0.596, 3.263, 13.577], [1.28, 9.947, 9.698], [5.764, 5.526, 24.904], [7.018, 2.023, 26.486], [2.863, 3.493, 20.879], [6.011, 1.874, 22.633], [8.487, 5.528, 25.091], [5.764, 2.024, 24.904], [5.726, 0.275, 26.86], [6.105, 8.881, 22.835], [5.725, 7.28, 26.86], [1.726, 1.758, 21.066], [4.298, 2.225, 21.603], [1.293, 0.811, 18.797], [0.472, 3.776, 26.852], [9.603, 7.276, 25.379], [7.025, 6.976, 23.11], [9.677, 7.455, 23.124], [10.047, 3.812, 23.326], [1.043, 9.172, 19.218], [0.074, 2.188, 19.59], [7.021, 9.022, 26.486], [0.017, 0.925, 15.442], [3.239, 2.027, 25.1], [5.767, 9.021, 24.902], [9.601, 3.776, 25.378], [0.472, 0.275, 26.853], [6.609, 9.421, 18.965], [8.488, 9.025, 25.092], [4.637, 4.1, 23.334], [10.328, 9.511, 20.926], [4.351, 7.279, 25.39], [3.992, 0.302, 19.873], [8.168, 7.274, 26.909], [2.913, 3.776, 26.912], [4.529, 7.353, 23.286], [5.725, 3.778, 26.861], [1.822, 7.265, 22.918], [8.166, 3.776, 26.904], [1.763, 9.025, 26.485], [2.526, 5.437, 21.299], [0.471, 7.276, 26.853], [7.171, 0.217, 22.972], [2.332, 9.044, 21.146], [0.99, 5.31, 22.864], [1.208, 7.267, 19.312], [3.285, 0.365, 21.728], [0.514, 5.52, 24.896], [6.368, 3.682, 14.158], [1.765, 5.524, 26.484], [7.02, 5.526, 26.485], [4.672, 0.165, 23.191], [8.919, 0.743, 19.233], [0.164, 5.383, 17.433], [9.602, 0.277, 25.38], [3.236, 9.028, 25.1], [2.912, 0.276, 26.915], [3.237, 5.528, 25.098], [0.511, 2.024, 24.898], [8.168, 0.274, 26.907], [4.352, 0.277, 25.391], [2.833, 9.529, 18.183], [0.525, 2.037, 22.841], [0.774, 9.052, 22.738], [8.597, 0.182, 21.422], [4.353, 3.778, 25.388], [1.973, 3.533, 22.763], [4.714, 9.048, 19.116], [7.002, 3.65, 22.842], [0.513, 9.021, 24.898], [8.484, 2.025, 25.091], [1.765, 2.025, 26.484], [2.911, 7.276, 26.913], [3.446, 7.198, 21.577], [9.628, 1.986, 21.359], [7.601, 5.464, 21.41], [4.068, 7.048, 19.342], [6.05, 5.237, 22.837], [8.081, 6.816, 14.844], [6.429, 2.589, 12.565], [5.106, 5.651, 21.395], [8.923, 7.102, 19.818], [4.847, 8.05, 17.129], [5.006, 0.672, 17.679], [2.613, 1.165, 13.616], [5.245, 5.643, 16.099], [8.575, 6.949, 21.594], [6.845, 1.265, 20.756], [9.999, 2.346, 17.616], [1.003, 3.945, 19.8], [1.824, 0.253, 23.125], [1.003, 6.106, 15.111], [2.762, 5.937, 17.132], [7.359, 4.39, 18.132], [0.022, 5.706, 19.353], [10.24, 5.811, 21.378], [7.774, 4.65, 16.47], [8.818, 4.394, 19.164], [1.353, 8.528, 11.644], [10.272, 9.514, 17.615], [4.467, 6.408, 17.556], [9.698, 0.649, 17.025], [3.288, 2.643, 18.899], [6.633, 5.522, 14.646], [4.931, 8.751, 21.189], [9.793, 0.184, 23.199], [6.911, 0.82, 18.688], [5.424, 6.302, 13.306], [9.053, 8.271, 12.342], [7.941, 0.578, 16.777], [2.631, 1.293, 16.426], [9.924, 6.816, 14.197], [7.781, 8.702, 21.533], [1.56, 2.193, 14.882], [1.852, 3.745, 16.072], [3.242, 1.017, 18.072]]}, "run_times": ["melt and quench of 2 cells with the learned potential PET-MAD, 64 runs (186 atoms): 2,515 to 9,291 s each on 4 vCPUs (AMD EPYC, Intel Xeon).", "r²SCAN relaxation, 127 runs (186 atoms): 167 to 864 s each on 16 vCPUs (AMD EPYC, Intel Xeon).", "HSE06 single point, 4 runs (186 atoms): 613 to 890 s each on 16 vCPUs (AMD EPYC)."]}